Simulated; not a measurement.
{"formula": "AcRh2O6", "space_group": "P-31m", "property": "band gap", "method": {"name": "HSE06, without phonons or spin–orbit coupling", "program": "dft", "known_error": "In our one test on a magnet of a 4d or 5d metal HSE06's gap was about 2 eV wider than the measured one, and in 44 magnetic insulators of 3d metals it missed by 0.7 eV on average."}, "notes": ["Whether the gap is direct is judged in the zone of the magnetic cell, which is twice as large as the crystal's primitive cell and folds its bands.", "Spin–orbit coupling, which is left out, may change this gap.", "An atomic sphere holds only a third to three quarters of a 4d or 5d ion's spin.", "The remaining notes are on the crystal's structure and ground state.", "The magnetic orders were compared without spin–orbit coupling, which is strong on Rh, and can change which is lowest.", "r²SCAN can choose the wrong magnetic order, or give one to a crystal that really has none."], "caution": "Some of these results are doubtful; see the notes after them.", "structure": {"cell": {"a": 5.217, "c": 5.321}, "sites": [["Rh", "2c", "1/3", "2/3", 0], ["Ac", "1b", 0, 0, 0.5], ["O", "6k", 0.3736, 0, 0.2023]], "relaxed_in": "r²SCAN", "starting_structure": "a calculated one from the Alexandria database"}, "values": {"band_gap_eV": 0.47, "gap_type": "indirect", "least_direct_gap_eV": 0.52, "band_gap_with_spin_orbit_eV": null, "sizes_of_the_largest_moments_within_atomic_spheres_μB": {"Rh": 0.68, "O": 0.2}}, "ground_state": {"method": "r²SCAN", "program": "dft", "energy_above_hull_meV_per_atom": 65, "band_gap_eV": 0.13, "band_gap_with_spin_orbit_eV": 0.13, "magnetic_order": "antiferromagnetic"}, "notes_on_the_results": {"notes": ["HSE06 can hold up moments and open a false gap in a compound of a 4d or 5d metal that is really a metal, as many ruthenates and molybdates are.", "HSE06 with spin–orbit coupling isn't set up here for magnets. The change that the coupling makes in r²SCAN would leave a gap of 0.47 eV, but what it does to this partly filled shell there needn't hold in HSE06."]}, "run_times": {"this_property": ["HSE06 single point with band energies, 4 runs (18 atoms, 32 k-points, spin-polarised): from 51 s (bands at 2 k-points) to 1.8 min (bands at 20 k-points) on 32 vCPUs, summing to 5.2 min.", "PBEsol+U single point, 4 runs (18 atoms, 12 k-points, spin-polarised): 17 to 45 s each on 4 vCPUs (Intel Xeon), summing to 1.9 min.", "PBEsol+U search for the lowest filling of the orbitals (18 atoms, 12 k-points, spin-polarised, light settings): 84 s on 4 vCPUs (Intel Xeon).", "Together these used 3.0 vCPU-hours."]}}